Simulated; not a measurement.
{"formula": "Mn2GeS4", "space_group": "Pnma", "property": "surface energy and band edges", "of": {"face": "(1 2 1)", "termination": "S, with 2 S at 0.53 Å beneath it as cut"}, "method": {"name": "r²SCAN on a slab", "program": "dft", "known_error": "Magnets with a gap are untested, and on ten faces of other crystals ionisation energies were on average 0.8 eV too low in r²SCAN and 0.4 eV off in HSE06, and up to 1.7 and 1.1 too low."}, "notes": ["The slab was started in the crystal's magnetic order, and no other was tried at the face.", "The band edges are the crystal's own, and leave out the face's states in the gap.", "The moments are sizes, for each element's outermost atoms, however deep those lie. Each is within a sphere whose radius is about 0.4 of its atom's shortest bond, so a change in that bond at the face changes the value by that alone.", "The cut isn't flat, but goes round some atoms.", "The cut breaks 10.8 Mn–S (2.57 to 2.67 Å) and 1.1 Ge–S (2.23 Å) bonds per nm², for the two new faces together.", "The slab's atoms weren't shaken in DFT, so any distortion that orders the orbitals at the face may have been missed. In our tests with a U on six faces whose ions have a choice of orbitals, shaking lowered two surface energies, by 12 and 23%.", "The slab is bare and stoichiometric. A learned potential (PET-OMat) chose its cut and starting positions, from which r²SCAN relaxed it, with its middle held. A reconstruction may have been missed.", "The remaining notes are on the crystal's structure and ground state.", "r²SCAN can choose the wrong magnetic order, or give one to a crystal that really has none."], "caution": "The crystal's structure or ground state is in some doubt; see the notes after the results.", "values": {"surface_energy_J_per_m2": 0.49, "ionisation_energy_eV": 5.6, "electron_affinity_eV": 4.48, "gap_at_face_eV": 0.2, "empty_surface_states_below_conduction_bottom_eV": 0.93, "tensile_surface_stress_averaged_over_directions_N_per_m": 1.3, "outer_atoms_move_out_from_slab_middle_A": {"S": -0.04}, "moment_within_spheres_of_topmost_atoms_μB": {"Mn": 4.15}, "their_moment_within_spheres_in_the_crystal_μB": {"Mn": 4.31}}, "structure": {"cell": {"a": 12.717, "b": 7.403, "c": 6.021}, "sites": [["Mn", "4a", 0, 0, 0], ["Mn", "4c", 0.2287, 0.25, 0.4933], ["Ge", "4c", 0.4105, 0.25, 0.9146], ["S", "4c", 0.0702, 0.25, 0.7426], ["S", "4c", 0.4073, 0.25, 0.2789], ["S", "8d", 0.1677, 0.5157, 0.2495]], "relaxed_in": "r²SCAN", "starting_structure": "a calculated one from the Materials Project", "slab": {"atoms": 168, "thickness_A": 18.4, "surface_cell": {"a": 14.07, "b": 14.13, "gamma": 111.4}}}, "ground_state": {"method": "r²SCAN", "program": "dft", "energy_above_hull_meV_per_atom": 0, "magnetic_order": "antiferromagnetic"}, "notes_on_the_results": {"notes": ["A calculation of the band edges in HSE06 failed.", "The remaining notes are on the crystal's structure and ground state.", "Without a U, the gap in r²SCAN of a compound with moments on an open d shell can be several times too narrow."]}, "run_times": {"this_property": ["The learned potential PET-OMat, first guess at the structure, which DFT may not use (28 atoms): 12 s on 4 vCPUs (AMD EPYC).", "The learned potential PET-OMat, screening and relaxations of candidate slabs, 4 runs: from 15 s (at most 96 atoms) to 4.1 min (at most 96 atoms, 12 faces) on 16 vCPUs, summing to 6.8 min.", "r²SCAN relaxation in a fixed cell, 8 runs (spin-polarised, cell with vacuum): from 27 s (28 atoms, 9 k-points, 5 steps) to 12 min (168 atoms, 4 k-points, 6 steps) on 16 vCPUs, summing to 34 min.", "r²SCAN single point, 16 runs (spin-polarised): from 14 s (28 atoms, 24 k-points) to 3.9 min (168 atoms, 4 k-points, cell with vacuum) on 16 vCPUs, summing to 25 min.", "r²SCAN single point (28 atoms, 4 k-points, spin-polarised, cell with vacuum): 35 s on 4 vCPUs (AMD EPYC).", "r²SCAN single point with band energies, 5 runs (spin-polarised): from 8 s (28 atoms, 18 k-points, bands at 1 k-point) to 10 min (168 atoms, 4 k-points, bands at 14 k-points, cell with vacuum) on 16 vCPUs (AMD EPYC), summing to 25 min.", "HSE06 single point with band energies (28 atoms, 18 k-points, bands at 3 k-points, spin-polarised): 33 s on 32 vCPUs (AMD EPYC).", "HSE06 single point, 3 runs (spin-polarised, cell with vacuum): from 55 s (28 atoms, 4 k-points) to 6.3 min (56 atoms, 6 k-points) on 16 vCPUs (AMD EPYC), summing to 13 min.", "HSE06 single point, out of memory (112 atoms, 4 k-points, spin-polarised, cell with vacuum): 27 s on 16 vCPUs (AMD EPYC).", "Together these used 28 vCPU-hours.", "These runs were for 4 cuts of its faces together."]}}